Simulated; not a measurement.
{"formula": "LaRh3Sn2", "space_group": "P6/mmm", "property": "plasma frequency and Fermi velocity", "method": {"name": "r²SCAN", "program": "The DFT code and BoltzTraP2 26.3.1", "known_error": "In our tests on 28 metals, its plasma frequencies missed the measured ones by 13% in the median and were mostly too high, most of all in the magnets Fe and FeSn, at 1.7 and 2.6 times the measured."}, "notes": ["BoltzTraP2 interpolated the bands from 144 irreducible k-points. The sums over the Fermi surface are at 300 K, without spin–orbit coupling. The plasma frequency is Drude's, unscreened. All electrons are taken to have one mean free path λ, which isn't calculated. Correlations that make electrons heavier are left out."], "caution": "The crystal's structure or ground state is in some doubt; see the notes after the results.", "values": {"plasma_frequency_eV": 4.16, "rms_fermi_velocity_1e5_m_per_s": 5.52, "resistivity_times_mean_free_path_1e-16_ohm_m2": 18.3, "lowest_plasma_frequency_eV": 2.32, "highest_plasma_frequency_eV": 6.41, "resistivity_times_mean_free_path_along_best_axis_1e-16_ohm_m2": 8.65, "resistivity_times_mean_free_path_along_worst_axis_1e-16_ohm_m2": 41.6}, "structure": {"cell": {"a": 5.855, "c": 4.059}, "sites": [["La", "1a", 0, 0, 0], ["Rh", "3g", 0.5, 0, 0.5], ["Sn", "2c", "1/3", "2/3", 0]], "relaxed_in": "r²SCAN", "starting_structure": "a calculated one from the Open Quantum Materials Database"}, "ground_state": {"method": "r²SCAN", "program": "dft", "energy_above_hull_meV_per_atom": 56, "magnetic_order": "none"}, "notes_on_the_results": {"notes": ["The plasma frequency is 2.32 eV in the ab plane and 6.41 along c, with a root mean square of 4.16. On their own k-mesh, these sums have 0.44 states per eV and atom at the Fermi level.", "The resistivity times λ is 41.6 × 10⁻¹⁶ Ω m² in the ab plane and 8.65 along c, with a harmonic mean of 18.3.", "The remaining notes are on the crystal's structure and ground state.", "The crystal lies 56 meV per atom above another structure of this formula, one built by analogy with a form of CaRh₃Sn₂, in space group P6mm."]}, "run_times": {"this_property": ["r²SCAN single point with band energies, 2 runs (6 atoms, 490 k-points): 12 s (bands at 70 k-points) and 20 s (bands at 144 k-points) on 4 vCPUs (Intel Xeon).", "r²SCAN single point with band energies (6 atoms, 490 k-points, bands at 320 k-points): 11 s on 16 vCPUs (AMD EPYC).", "BoltzTraP2, band interpolation and Boltzmann transport, 2 runs (6 atoms, 6 bands): 6 s (144 irreducible k-points) and 8 s (70 irreducible k-points) on 4 vCPUs (Intel Xeon).", "Together these used 6.0 vCPU-minutes."]}}